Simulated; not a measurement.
{"formula": "MnAuAsO", "space_group": "P4/nmm", "property": "altermagnetism and spin splitting", "method": {"name": "r²SCAN", "program": "dft", "known_error": "Its classing of a given order agreed with a second analysis for all 137 antiferromagnets in our tests, so it is as sure as the calculated order and structure."}, "notes": ["In the calculated order, spins are opposed in all of the Mn–Mn pairs at 2.93 Å and in none at 4.07 Å. The real crystal's pattern can be another.", "The values leave out spin–orbit coupling.", "The remaining notes are on the crystal's structure and ground state.", "r²SCAN can give a metal moments that are too large, or that the real one lacks, and can choose the wrong order."], "values": {"is_altermagnet": false, "largest_spin_moment_within_a_sphere_μB": 3.73}, "structure": {"origin_choice": 2, "cell": {"a": 4.07, "c": 8.984}, "sites": [["Mn", "2c", 0.25, 0.25, 0.4682], ["Au", "2a", 0.75, 0.25, 0], ["As", "2c", 0.25, 0.25, 0.1774], ["O", "2b", 0.75, 0.25, 0.5]], "relaxed_in": "r²SCAN", "starting_structure": "a calculated one from the Open Quantum Materials Database"}, "ground_state": {"method": "r²SCAN", "program": "dft", "energy_above_hull_meV_per_atom": 283, "magnetic_order": "antiferromagnetic"}, "notes_on_the_results": {"notes": ["It isn't an altermagnet, since a translation takes one spin's atoms to the other's, which makes the two spins' bands the same at every k-point. None of the orders that were searched is one."]}}